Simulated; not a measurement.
{"formula": "C10H8Br2N2Zn", "space_group": "C2/c", "property": "relaxed structure and formation energy", "method": {"name": "r²SCAN+rVV10", "program": "dft", "known_error": "On molecular and organic crystals with hydrogen in our tests, none with a Hubbard U, it put 14 formation energies 0.1 eV per atom below their measured enthalpies, and made volumes 5% too small, on average. Its competing phases and elements may have used any of our builds. Put on one zero, their energies agreed within 0.13 meV per atom in nine of ten, but about one magnetic run in fifty ended in another state."}, "notes": ["The hull is built from a list of measured and predicted phases of these elements, in the same method. Most of those were relaxed by a learned potential and then loosely by DFT, which in a few left the potential's cell as it was.", "The formation energy leaves out zero-point energy, which matters with so much hydrogen.", "The cohesive energy is relative to free atoms, and not to free molecules.", "An organic compound can lie far above the hull and still keep, since its bonds change only over high barriers.", "The groups are judged by their atoms' distances, and leave out bonds to metals.", "A label such as H1 counts that element's sites, in the structure's order.", "The formation energy is relative to N₂ molecules, H₂ molecules, hcp Zn, graphite and solid Br₂.", "Our list of phases has no other structure of this formula, so none was compared.", "In a crystal of molecules, the gap in r²SCAN+rVV10 was typically 35 to 45% narrower than by G₀W₀ in our tests."], "structure": {"cell": {"a": 10.81, "b": 14.247, "c": 7.606, "beta": 100.88}, "sites": [["N", "8f", 0.1183, 0.0935, 0.2247], ["H", "8f", 0.0884, 0.1418, 0.7222], ["H", "8f", 0.1023, 0.4705, 0.8663], ["H", "8f", 0.1953, 0.3706, 0.3409], ["H", "8f", 0.2285, 0.33, 0.8198], ["Zn", "4e", 0, 0.202, 0.25], ["C", "8f", 0.0653, 0.0083, 0.2344], ["C", "8f", 0.131, 0.0736, 0.7138], ["C", "8f", 0.1954, 0.4789, 0.8354], ["C", "8f", 0.2344, 0.0999, 0.1895], ["C", "8f", 0.248, 0.4332, 0.3218], ["Br", "8f", 0.0068, 0.2951, 0.5065]], "relaxed_in": "r²SCAN+rVV10", "before_relaxation": {"source": "a measured one from the Crystallography Open Database", "space_group": "C2/c", "cell": {"a": 10.711, "b": 14.807, "c": 7.762, "beta": 98.3}, "sites": [["N", "8f", 0.12, 0.0944, 0.2238], ["H", "8f", 0.0976, 0.1228, 0.7224], ["H", "8f", 0.1077, 0.4697, 0.8599], ["H", "8f", 0.1973, 0.3892, 0.3357], ["H", "8f", 0.2261, 0.3422, 0.819], ["Zn", "4e", 0, 0.2002, 0.25], ["C", "8f", 0.0664, 0.0124, 0.2338], ["C", "8f", 0.1344, 0.0657, 0.713], ["C", "8f", 0.1907, 0.4753, 0.8349], ["C", "8f", 0.2379, 0.1003, 0.1893], ["C", "8f", 0.2442, 0.4416, 0.3213], ["Br", "8f", 0.0141, 0.2851, 0.5062]]}}, "values": {"formation_energy_eV_per_atom": -0.145, "energy_above_hull_meV_per_atom": 196, "cohesive_energy_eV_per_atom": 4.93, "band_gap_eV": 2.75, "gap_is_direct": true, "least_direct_gap_eV": 2.75, "density_g_per_cm3": 2.2, "volume_Å3_per_atom": 12.5, "magnetic_order": "none", "covalent_groups_of_non_metals_per_formula_unit": {"C10H8N2": 1}, "dimensions_of_bonding": 0, "is_polar": false, "nearest_neighbours_Å": {"H–C": 1.08, "N–C": 1.34, "N–Zn": 2.04, "Zn–Br": 2.35}, "neighbours": {"N": "2 C at 1.34 and 1.35 Å (120° apart) and 1 Zn at 2.04 Å", "H1, H2, H3 and H4": "1 C at 1.08 Å", "Zn": "2 N at 2.04 Å (81° apart) and 2 Br at 2.35 Å [ZnN₂Br₂, with angles of 81, 106, 111 and 126°]", "C1": "1 N at 1.35 Å and 2 C at 1.39 and 1.47 Å", "C2, C3 and C5": "1 H at 1.08 Å and 2 C at 1.39 Å (C–C–C 119°)", "C4": "1 H at 1.08 Å, 1 N at 1.34 Å and 1 C at 1.39 Å (N–C–C 122°)", "Br": "1 Zn at 2.35 Å"}, "lowest_mixture_of_other_formulas": [{"formula": "Zn(NH3)2Br2", "space_group": "Pnma", "share_of_atoms": 0.478, "formation_energy_eV_per_atom": -0.655, "structure_is_by_analogy": true}, {"formula": "C", "share_of_atoms": 0.413}, {"formula": "CH4", "space_group": "I-43m", "share_of_atoms": 0.109, "formation_energy_eV_per_atom": -0.258, "structure_is_from": "the Materials Project"}], "energy_above_that_mixture_meV_per_atom": 196}, "measured": ["Measured at 232 K: a = 10.711 Å, b = 14.807 Å, c = 7.762 Å and β = 98.30° (Lusi and Bernstein, Chemical communications (Cambridge, England), 2013; COD 7112401). The relaxed volume is 5.6% smaller. In the measured cell, the relaxed fractional coordinates put every atom but H within 0.17 Å of its measured place, and every H within 0.30 Å. A measured place of H is often rough, above all where it was found with X-rays, which hardly see H and put it too near the atom that it is bonded to.", "Measured: volume 13.28 Å³/atom (252 K, diffraction)."], "notes_on_the_results": {"notes": ["DFT reaches this structure both by itself and after a learned potential has taken the relaxation's first steps. No distortion of lower symmetry was looked for, except any that an order of spins or orbitals brings, so the crystal may be unstable against one.", "Its volume ends 6% smaller than in the measured structure from which it began. The calculation leaves out thermal and zero-point expansion.", "The strongest bonds, judged by their lengths, form separate ZnC₁₀N₂H₈Br₂ groups, and the shortest contact between those is H–H at 2.56 Å. Between atoms other than H it is N–C at 3.50 Å.", "No moments survive from a start with parallel spins.", "The band gap is direct, at the zone-boundary point k = (0, 1, 0). Here k is in the reciprocal axes of the conventional cell."]}, "run_times": {"relaxation_and_ground_state": ["The learned potential PET-MAD, first guess at the structure, which DFT may not use (46 atoms): 19 s on 4 vCPUs (Intel Xeon).", "r²SCAN+rVV10 single point, 2 runs (46 atoms, spin-polarised): 12 s (24 k-points) and 16 s (16 k-points) on 16 vCPUs (AMD EPYC).", "r²SCAN+rVV10 relaxation, 5 runs (46 atoms): from 10 s (24 k-points, 2 steps) to 33 s (16 k-points, 13 steps) on 16 vCPUs, summing to 98 s.", "r²SCAN+rVV10 single point with band energies, 2 runs (46 atoms, 24 k-points): 8 s (bands at 5 k-points) and 14 s (bands at 50 k-points) on 16 vCPUs (AMD EPYC).", "Together these used 41 vCPU-minutes."]}}